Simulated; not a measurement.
{"formula": "BaZn4Sn12", "space_group": "Im-3", "property": "orbital make-up of the electronic states", "method": {"name": "r²SCAN, with Löwdin's projections of the states", "program": "our DFT code", "known_error": "In our tests on 61 crystals, our DFT code and VASP agreed within 0.05 eV on a centre and 1 point on a share nine times in ten, but another choice of orbitals often changes a share by 10 to 60% of itself, and typically moves a centre by 0.1 eV, or by 0.3 for an early metal's d and 0.7 for a metal's p."}, "notes": ["Our DFT code projects the states on free atoms' orbitals, made orthogonal by Löwdin's method, and our own script averages over energy, so counts and shares are approximate.", "A shell's centre is the mean energy of the middle 80% of its filled states, over all its element's atoms, and its marks are the means around their 10% and 90% points. Its count includes its share of the bonds, so a formally empty shell has one too.", "In our tests against measurement (in arXiv:1505.05245 and arXiv:2007.11150), r²SCAN put the d states of Zn and Cd 1.6 to 3.2 eV too high.", "Energies are from the Fermi level, and states are counted down to −17 eV. A shell may have gaps between its marks, so its centre is a mean and needn't be a level. Weight in a distant band can pull a mark far out, and the centre too.", "Densities of states are of both spins, and are converged to about 5%, except beside narrow peaks and in dips. Those at the Fermi level are averaged over about 0.1 eV, so beside a steep edge they take in its tail.", "The rest of the states lies in shells that aren't named, such as most elements' outer s, or in no orbital, as between the atoms. Most metals' empty p shells aren't projected on, so their neighbours' counts and shares take in part of that weight.", "The empty d shell of Ba is projected on for the shares, and not for the counts.", "The d shell of Ba is wide enough to take in part of the neighbours' states, so its weight at the Fermi level can be too high.", "These states are calculated without spin–orbit coupling, which would split Ba 5p and Sn 5p.", "The remaining notes are on the crystal's structure and ground state.", "r²SCAN puts grey tin, the reference for Sn, about 0.1 eV per atom too far below white tin, the metal (against the real difference in Mehl et al., arXiv:2010.07168). So a metal's formation energy can be about 0.1 eV too high for each Sn atom, as our fit to measured intermetallics also finds, with a wide scatter. That changes its energy above the hull only where elemental Sn is a competing phase."], "structure": {"cell": {"a": 9.654}, "sites": [["Ba", "2a", 0, 0, 0], ["Zn", "8c", 0.25, 0.25, 0.25], ["Sn", "24g", 0, 0.1572, 0.3508]], "relaxed_in": "r²SCAN", "starting_structure": "a calculated one from the Alexandria database"}, "values": {"filled_shells": {"Ba 5p": {"electrons_per_atom": 6.0, "centre_eV": -14.1, "lower_mark_eV": -14.1, "upper_mark_eV": -13.9}, "Zn 3d": {"electrons_per_atom": 9.9, "centre_eV": -7.71, "lower_mark_eV": -8.1, "upper_mark_eV": -7.4}, "Sn 5s": {"electrons_per_atom": 1.6, "centre_eV": -6.98, "lower_mark_eV": -9.7, "upper_mark_eV": -2.5}, "Sn 5p": {"electrons_per_atom": 2.8, "centre_eV": -2.77, "lower_mark_eV": -7.5, "upper_mark_eV": -0.5}}, "states_at_the_fermi_level_per_eV_per_atom": 0.41, "mean_states_per_eV_per_atom_in_ranges_from_the_fermi_level": {"−1.5 to 0 eV": 0.49, "−0.3 to 0 eV": 0.5, "0 to 0.3 eV": 0.38, "0 to 1.5 eV": 0.37}, "shares_at_the_fermi_level_percent": {"Sn 5p": 78, "Sn 5s": 11, "Ba 5d": 2, "Zn 3d": 1, "the rest": 8}, "states_at_the_fermi_level_per_eV_per_atom_of_its_element": {"Ba 5d": 0.17, "Zn 3d": 0.014, "Sn 5s": 0.061, "Sn 5p": 0.45}}, "ground_state": {"method": "r²SCAN", "program": "our DFT code", "energy_above_hull_meV_per_atom": 135, "magnetic_order": "none"}, "notes_on_the_results": {"notes": ["Within 1.5 eV of the Fermi level the density of states, per eV and atom and averaged over about 0.1 eV, is highest (0.56) at the lower end of that range. Within 1.5 eV of the Fermi level it is lowest (0.27) at +1.10 eV."]}, "run_times": {"this_property": ["Our DFT code, r²SCAN single point with density of states, 2 runs (17 atoms, 5×5×5 k-mesh, 10×10×10 k-mesh for the density of states): 41 to 48 s each on 16 vCPUs (Intel Xeon).", "Of these, the runs added for the analysis of the shells (methods run: r²SCAN) used 13 vCPU-minutes.", "Of these, the runs added for the analysis of the Fermi level (methods run: r²SCAN) used 11 vCPU-minutes.", "A calculation may also rest on runs that weren't added for it."]}}